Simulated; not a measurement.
{"formula": "Sr3Mg2Cu2As4", "space_group": "P-3m1", "property": "spin–orbit splittings at the band edges", "method": {"name": "r²SCAN with spin–orbit coupling", "program": "dft", "known_error": "In our tests on 11 semiconductors with no atom heavier than tellurium, r²SCAN's split-off energies were typically 5% under the measured ones (in Carrier and Wei, arXiv:cond-mat/0403409), while its gaps are usually too narrow, and its spin splittings have had only one test against measurement (Sakano et al., arXiv:1205.3005)."}, "notes": ["The bands, and so the gap, were made self-consistent with spin–orbit coupling, with no atom moved.", "The crystal has an inversion, which with time reversal keeps every level twofold, so no band's spins are split."], "values": {"r²SCAN_gap_without_the_coupling_eV": 0.59, "r²SCAN_gap_with_the_coupling_eV": 0.55, "valence_top_at": "Γ", "conduction_bottom_at": "L", "valence_spin_splitting_meV": 0, "valence_spin_splitting_coefficient_α_eV_Å": 0, "conduction_spin_splitting_meV": 0, "conduction_spin_splitting_coefficient_α_eV_Å": 0}, "structure": {"cell": {"a": 4.317, "c": 15.979}, "sites": [["Sr", "1a", 0, 0, 0], ["Sr", "2c", 0, 0, 0.265], ["Mg", "2d", "1/3", "2/3", 0.4405], ["Cu", "2d", "1/3", "2/3", 0.867], ["As", "2d", "1/3", "2/3", 0.1325], ["As", "2d", "1/3", "2/3", 0.6113]], "relaxed_in": "r²SCAN", "starting_structure": "a calculated one from the Alexandria database"}, "ground_state": {"method": "r²SCAN", "program": "dft", "energy_above_hull_meV_per_atom": 7, "magnetic_order": "none"}, "notes_on_the_results": {"notes": ["Without the coupling, the conduction edge at L has three levels within 217 meV. With it, the second pair of levels there lies 164 meV higher than the first, and the third 218 meV higher. The closest fit to one threefold level has a split-off energy of 18 meV. That doesn't count as a value, since unrelated levels can fit so small an energy by chance.", "Without the coupling, the valence edge isn't a threefold level that lies clear of the other bands, so it gets no split-off energy.", "The remaining notes are on the crystal's structure and ground state.", "At its size, the gap in r²SCAN is typically 20 to 40% too narrow, by our tests, and can be under half the real one."]}, "run_times": {"this_property": ["r²SCAN+SOC single point with band energies (11 atoms, 98 k-points, with a search for the band edges over many further k-points): 13 s on 16 vCPUs (AMD EPYC)."]}}